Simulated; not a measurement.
{"material": "amorphous SiO₂/largely crystalline HfO₂ with an oxide layer of 50% Nb and 50% Ta", "family": "dipole layers between amorphous silica and largely crystalline hafnia", "design": {"dopant": "Nb", "codopant": "Ta", "share": 50}, "added_cations_1e14_per_cm2": {"Nb": 3.63, "Ta": 3.63}, "method": "Learned potentials made this structure. NEP89 quenched the two films, and PET-MAD relaxed them, and then, with every mass set to 25 u, melted the middle of the stack at 5000 K, held it at 3200 K for 4.5 ps, cooled it to 1400 K in 9 ps and then to 100 K, and relaxed it. r²SCAN at 500 eV (PAW, Γ point, dipole correction) then relaxed it for up to 12 steps, towards 0.12 eV/Å. Atoms tagged 0 stayed where the potentials put them, and those tagged 2 moved as one body. The undoped stacks' and crystalline oxides' values were calculated beforehand in the DFT code, with the same PAW files. A threshold shift is the vacuum step of a blank, which is the same stack with a layer of HfO₂, less this stack's.", "check_against_measurements": "This method missed its check: for six elements, differences between mean shifts were 0.32 V off, where 0.25 was allowed and predicting no change gives 0.44. That supports a large change's direction, and not its size. The other quantities are unchecked. No measured shift was compared for Nb.", "limits": "There is no silicon channel, gate metal or fixed charge, and the layer was put at the interface by hand. The potentials have no explicit long-range electrostatics. PET-MAD's energies favour large dipoles more than r²SCAN's do, so it probably exaggerates differences between layers. The slab's free faces can set its gap. The melt's height is fixed by an assumed volume for each oxide, which the added thickness mostly repeats.", "note": "This is one small glass. Its step scatters from glass to glass by 0.6 to 1.2 V, depending on the layer, so only the mean of many is a prediction. A state's shares are as the DFT code divides it among the atoms, and another division would give other shares.", "zero_of_the_shifts": "The blank only adds HfO₂ to HfO₂, which should shift nothing, yet its vacuum step lies 0.26 ± 0.05 V from that of the stack with no layer, for an unknown cause. So the zero of these shifts is unsure by about that much, and those from the blank were mostly more negative than the measured ones. This layer's mean shift is negative from the blank and positive from the stack with no layer, so the calculation doesn't show which way it moves a threshold.", "threshold_shift_of_all_cells_V": {"mean": -0.201, "standard_error": 0.067, "cells": 128, "mean_from_the_stack_with_no_layer": 0.063}, "r2SCAN": {"vacuum_step_hafnia_less_silica_eV": -1.388, "slab_gap_eV": 3.522, "highest_filled_state_shares": {"O": 0.95, "Si": 0.0, "Hf": 0.05, "Ta": 0.0, "Nb": 0.0}, "lowest_empty_state_shares": {"O": 0.34, "Si": 0.01, "Hf": 0.04, "Ta": 0.01, "Nb": 0.59}, "threshold_shift_V": 0.022, "largest_force_left_eV_per_angstrom": 0.075, "dopants": {"Nb": {"effective_coordination_number": 4.33, "oxygen_bond_angstrom": 1.902, "share_of_its_oxygens_on_Si": 0.28, "share_of_its_oxygens_on_Hf": 0.56}, "Ta": {"effective_coordination_number": 5.1, "oxygen_bond_angstrom": 1.943, "share_of_its_oxygens_on_Si": 0.35, "share_of_its_oxygens_on_Hf": 0.55}}, "Si_O_Si_bridges": 42, "oxygens_on_one_Si": 12, "O_O_bonds": 0}, "structure_from_the_learned_potentials": {"cell_angstrom": [10.5, 10.5, 30.0], "elements": "O O O O O Si Si O Si Si Si Si O O O O O O Si O O O Si O Si Si O Si Si O O O O O O Si O O O O Si O O O O Si Si Si O O O Si Si Si O O O O O O O Si O O O Si O O Si Si O O Hf O O O Hf Hf O O O O Hf O O Hf O O Hf O Hf O O O Hf O O O O O Hf Hf O O O O O O O Hf O O O O O O O Hf Hf Hf Hf O O O O O Hf O O Hf Hf O O Hf Hf O O Hf Hf O Hf Hf O O O O Ta Ta O O O O Ta O Ta O Nb O O O O O Nb O O O O Nb Nb O O O", "tags": "0001110111010010110000111011001110100011000101001010110000100111100011111221121121211121112222111222211222222112111211222111222222121121121112211111111111111111111111111111", "positions_angstrom": [[0.65, 7.372, 8.745], [7.923, 1.244, 8.974], [8.606, 9.774, 5.961], [2.499, 5.063, 13.366], [3.039, 0.299, 11.039], [7.767, 6.862, 10.145], [7.054, 9.508, 6.403], [6.306, 7.062, 10.892], [8.139, 2.814, 9.328], [5.958, 6.214, 12.234], [3.577, 5.791, 7.336], [4.779, 10.228, 14.21], [9.646, 9.429, 8.268], [1.666, 3.479, 5.409], [8.896, 8.032, 10.229], [0.365, 2.667, 7.507], [2.434, 3.885, 11.009], [2.788, 6.492, 11.193], [6.63, 6.561, 7.139], [2.725, 1.775, 7.03], [2.504, 6.864, 6.736], [7.392, 6.573, 8.583], [1.964, 3.744, 12.584], [0.603, 1.263, 11.373], [5.617, 3.665, 11.089], [6.426, 0.661, 8.711], [5.53, 0.41, 10.033], [10.031, 2.434, 11.714], [10.016, 9.482, 6.7], [9.395, 3.806, 5.636], [8.99, 2.002, 12.847], [8.439, 5.78, 11.202], [5.112, 0.008, 12.634], [0.58, 0.2, 6.517], [4.772, 2.373, 11.54], [1.262, 1.297, 7.52], [8.175, 3.65, 7.949], [7.003, 2.709, 5.71], [6.812, 3.269, 10.119], [4.724, 4.781, 10.323], [0.353, 3.848, 6.36], [1.536, 0.612, 8.949], [5.041, 6.431, 7.427], [2.485, 2.536, 13.505], [3.737, 4.37, 6.59], [2.952, 6.518, 12.818], [5.783, 1.675, 6.019], [3.136, 2.977, 6.025], [9.406, 2.954, 10.304], [4.432, 2.27, 5.292], [2.639, 8.426, 16.727], [7.929, 3.869, 6.362], [3.151, 5.161, 10.309], [1.5, 0.246, 10.514], [6.676, 9.743, 7.976], [6.801, 7.912, 6.234], [5.627, 1.62, 7.653], [6.175, 0.134, 5.577], [4.582, 6.577, 12.998], [0.434, 5.36, 6.977], [0.163, 8.031, 6.284], [10.255, 8.532, 9.476], [0.726, 9.299, 10.536], [6.16, 4.597, 12.313], [2.288, 7.676, 13.736], [0.928, 6.899, 7.19], [2.892, 5.455, 8.767], [7.207, 5.324, 6.252], [4.583, 0.762, 11.308], [3.977, 3.222, 17.363], [9.234, 7.534, 14.497], [1.669, 0.167, 19.488], [0.623, 4.265, 17.168], [1.489, 0.167, 22.695], [10.233, 8.272, 24.705], [2.31, 4.081, 20.615], [8.798, 9.462, 16.177], [3.236, 1.583, 23.179], [7.201, 2.657, 15.714], [10.313, 1.845, 20.845], [6.738, 0.214, 24.65], [2.601, 3.629, 16.537], [10.234, 6.832, 23.182], [7.07, 6.739, 20.989], [3.609, 2.857, 18.885], [9.229, 1.469, 18.998], [4.985, 7.946, 22.892], [3.397, 1.619, 21.09], [1.641, 2.178, 20.109], [7.692, 5.17, 18.653], [4.986, 9.42, 24.28], [8.496, 5.418, 22.696], [3.235, 0.214, 24.652], [8.482, 7.944, 22.894], [1.264, 9.64, 17.738], [1.519, 8.004, 19.163], [8.805, 4.499, 13.936], [6.732, 8.272, 24.708], [4.985, 2.698, 22.888], [6.737, 5.463, 24.651], [4.986, 4.169, 24.279], [1.482, 5.843, 20.149], [4.434, 6.423, 16.022], [10.238, 5.463, 24.656], [3.236, 5.464, 24.653], [3.236, 8.274, 24.706], [8.496, 0.166, 22.696], [1.488, 5.416, 22.696], [10.238, 0.212, 24.653], [9.113, 2.51, 14.789], [7.136, 8.214, 16.028], [8.486, 2.695, 22.893], [4.942, 5.385, 20.03], [3.007, 7.002, 21.073], [5.894, 0.34, 15.227], [1.485, 7.945, 22.895], [9.86, 10.376, 17.873], [1.779, 9.085, 20.838], [3.234, 6.834, 23.181], [6.733, 6.834, 23.182], [1.486, 9.419, 24.281], [8.674, 7.906, 19.225], [5.986, 2.183, 20.769], [8.979, 0.53, 15.135], [4.99, 0.171, 22.695], [10.237, 3.022, 24.703], [8.486, 9.418, 24.281], [6.734, 3.024, 24.705], [1.488, 2.695, 22.892], [1.488, 4.168, 24.28], [8.386, 9.236, 20.887], [3.238, 3.023, 24.705], [9.216, 4.065, 16.557], [4.519, 3.602, 20.624], [6.735, 1.585, 23.18], [10.309, 9.243, 21.124], [10.235, 6.499, 21.072], [8.489, 4.168, 24.28], [5.022, 7.435, 20.465], [6.285, 9.127, 20.706], [5.181, 0.327, 20.372], [10.237, 1.582, 23.179], [4.987, 5.419, 22.694], [1.819, 0.682, 16.654], [0.564, 2.684, 15.424], [3.312, 0.317, 14.534], [2.454, 1.854, 15.357], [8.662, 6.222, 19.88], [4.744, 7.702, 18.531], [4.266, 1.995, 16.314], [5.237, 0.692, 18.401], [6.903, 5.554, 15.8], [7.31, 4.203, 17.016], [8.009, 0.428, 20.071], [5.996, 7.18, 15.116], [10.334, 5.338, 18.895], [3.421, 6.979, 17.474], [4.948, 8.641, 14.473], [7.427, 10.329, 17.374], [3.792, 9.344, 20.597], [0.359, 3.658, 12.406], [0.227, 8.731, 16.09], [6.302, 1.148, 16.912], [0.525, 2.666, 18.451], [2.321, 5.596, 18.216], [0.893, 5.921, 15.845], [0.245, 6.42, 12.992], [0.662, 7.34, 14.772], [8.958, 6.033, 13.082], [7.677, 2.394, 18.125], [6.987, 6.808, 13.388], [5.382, 4.003, 17.418]]}, "structure_after_r2SCAN": {"cell_angstrom": [10.5, 10.5, 30.0], "elements": "O O O O O Si Si O Si Si Si Si O O O O O O Si O O O Si O Si Si O Si Si O O O O O O Si O O O O Si O O O O Si Si Si O O O Si Si Si O O O O O O O Si O O O Si O O Si Si O O Hf O O O Hf Hf O O O O Hf O O Hf O O Hf O Hf O O O Hf O O O O O Hf Hf O O O O O O O Hf O O O O O O O Hf Hf Hf Hf O O O O O Hf O O Hf Hf O O Hf Hf O O Hf Hf O Hf Hf O O O O Ta Ta O O O O Ta O Ta O Nb O O O O O Nb O O O O Nb Nb O O O", "tags": "0001110111010010110000111011001110100011000101001010110000100111100011111221121121211121112222111222211222222112111211222111222222121121121112211111111111111111111111111111", "positions_angstrom": [[0.65, 7.372, 8.745], [7.923, 1.244, 8.974], [8.606, 9.774, 5.961], [2.576, 5.076, 13.329], [3.043, 0.317, 11.03], [7.78, 6.871, 10.132], [7.054, 9.508, 6.403], [6.322, 7.07, 10.883], [8.182, 2.806, 9.317], [6.038, 6.214, 12.231], [3.577, 5.791, 7.336], [4.78, 10.241, 14.143], [9.646, 9.429, 8.268], [1.666, 3.479, 5.409], [8.906, 8.044, 10.231], [0.365, 2.667, 7.507], [2.491, 3.905, 10.974], [2.959, 6.5, 11.171], [6.63, 6.561, 7.139], [2.725, 1.775, 7.03], [2.504, 6.864, 6.736], [7.392, 6.573, 8.583], [2.0, 3.781, 12.535], [0.616, 1.272, 11.377], [5.667, 3.646, 11.08], [6.426, 0.661, 8.711], [5.519, 0.4, 10.009], [10.068, 2.482, 11.649], [10.016, 9.482, 6.7], [9.395, 3.806, 5.636], [8.969, 2.105, 12.74], [8.466, 5.789, 11.165], [5.141, -0.046, 12.568], [0.58, 0.2, 6.517], [4.818, 2.361, 11.543], [1.262, 1.297, 7.52], [8.175, 3.65, 7.949], [7.003, 2.709, 5.71], [6.904, 3.251, 10.177], [4.797, 4.716, 10.228], [0.353, 3.848, 6.36], [1.536, 0.612, 8.949], [5.041, 6.431, 7.427], [2.517, 2.545, 13.408], [3.737, 4.37, 6.59], [3.042, 6.53, 12.798], [5.783, 1.675, 6.019], [3.136, 2.977, 6.025], [9.506, 2.965, 10.204], [4.432, 2.27, 5.292], [2.396, 8.278, 16.382], [7.929, 3.869, 6.362], [3.242, 5.156, 10.282], [1.506, 0.254, 10.513], [6.676, 9.743, 7.976], [6.801, 7.912, 6.234], [5.627, 1.62, 7.653], [6.175, 0.134, 5.577], [4.677, 6.569, 13.048], [0.434, 5.36, 6.977], [0.163, 8.031, 6.284], [10.264, 8.538, 9.474], [0.735, 9.306, 10.532], [6.167, 4.597, 12.302], [2.38, 7.716, 13.656], [0.928, 6.899, 7.19], [2.892, 5.455, 8.767], [7.207, 5.324, 6.252], [4.591, 0.759, 11.289], [3.958, 3.223, 17.239], [9.32, 7.653, 14.331], [1.591, 0.184, 19.338], [0.611, 4.271, 17.052], [1.386, 0.213, 22.524], [10.13, 8.318, 24.534], [2.289, 4.086, 20.504], [8.717, 9.507, 16.016], [3.133, 1.63, 23.007], [7.176, 2.709, 15.579], [10.242, 1.904, 20.698], [6.634, 0.26, 24.478], [2.598, 3.647, 16.399], [10.131, 6.878, 23.01], [6.934, 6.773, 20.855], [3.54, 2.869, 18.746], [9.2, 1.484, 18.853], [4.882, 7.993, 22.72], [3.336, 1.647, 20.931], [1.583, 2.18, 19.966], [7.645, 5.14, 18.579], [4.882, 9.466, 24.109], [8.393, 5.464, 22.524], [3.132, 0.26, 24.48], [8.379, 7.99, 22.722], [1.187, 9.642, 17.567], [1.506, 8.016, 18.945], [8.866, 4.601, 13.893], [6.628, 8.319, 24.537], [4.882, 2.744, 22.717], [6.634, 5.509, 24.479], [4.883, 4.216, 24.107], [1.405, 5.813, 20.036], [4.4, 6.407, 15.99], [10.135, 5.509, 24.484], [3.133, 5.511, 24.482], [3.133, 8.32, 24.534], [8.394, 0.213, 22.524], [1.385, 5.463, 22.525], [10.135, 0.258, 24.482], [9.089, 2.571, 14.686], [7.13, 8.189, 15.91], [8.383, 2.742, 22.722], [4.814, 5.456, 19.827], [2.902, 7.038, 20.912], [5.926, 0.389, 15.089], [1.382, 7.991, 22.723], [9.808, 10.401, 17.737], [1.68, 9.08, 20.655], [3.131, 6.881, 23.009], [6.63, 6.88, 23.01], [1.383, 9.466, 24.109], [8.571, 7.87, 19.105], [5.923, 2.207, 20.64], [8.964, 0.595, 15.013], [4.887, 0.217, 22.524], [10.134, 3.069, 24.531], [8.383, 9.464, 24.109], [6.631, 3.07, 24.533], [1.385, 2.741, 22.72], [1.385, 4.215, 24.109], [8.298, 9.266, 20.71], [3.135, 3.069, 24.534], [9.202, 4.074, 16.459], [4.458, 3.665, 20.459], [6.632, 1.632, 23.008], [10.218, 9.318, 20.925], [10.182, 6.584, 20.927], [8.386, 4.215, 24.108], [4.911, 7.504, 20.299], [6.188, 9.185, 20.512], [5.065, 0.374, 20.221], [10.134, 1.628, 23.007], [4.884, 5.466, 22.523], [1.819, 0.667, 16.523], [0.56, 2.708, 15.316], [3.311, 0.333, 14.423], [2.449, 1.87, 15.247], [8.569, 6.209, 19.815], [4.502, 7.842, 18.391], [4.253, 2.008, 16.176], [5.166, 0.724, 18.254], [6.858, 5.562, 15.723], [7.303, 4.215, 16.91], [7.972, 0.463, 19.915], [5.947, 7.17, 15.028], [10.274, 5.292, 18.832], [3.267, 6.982, 17.338], [4.909, 8.666, 14.47], [7.365, 10.332, 17.27], [3.682, 9.398, 20.5], [0.398, 3.709, 12.336], [0.091, 8.758, 16.037], [6.278, 1.184, 16.802], [0.509, 2.663, 18.301], [2.236, 5.556, 18.102], [0.862, 5.945, 15.74], [0.372, 6.448, 12.963], [0.762, 7.428, 14.73], [9.063, 6.121, 13.023], [7.646, 2.392, 17.979], [7.062, 6.83, 13.36], [5.387, 3.943, 17.341]]}, "run_times": ["melt and quench of 2 cells with the learned potential PET-MAD, 64 runs (172 atoms): 2,566 to 5,999 s each on 4 vCPUs (AMD EPYC, Intel Xeon).", "r²SCAN relaxation, 128 runs (172 atoms): 135 to 1,030 s each on 16 vCPUs (AMD EPYC, Intel Xeon).", "HSE06 single point, 4 runs (172 atoms): 442 to 1,088 s each on 16 vCPUs (AMD EPYC, Intel Xeon)."]}